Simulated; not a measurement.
{"formula": "KMoP2O7", "space_group": "P2_1/c", "property": "electric field gradients and quadrupole couplings", "method": {"name": "r²SCAN+U (U = 2.7 eV on Mo)", "program": "dft", "known_error": "In our tests on 74 crystals, none a known magnet or with a U, 83 quadrupole couplings lay typically 10% from the measured ones, but small ones can be far off, and in four salts with nearly degenerate d orbitals Fe's Mössbauer splittings were mostly 1.6 to 3 times too large."}, "notes": ["The gradients are for atoms at rest. Vzz is the tensor's principal value of largest size. A coupling is the size of eQVzz/h, for the isotope's tabulated quadrupole moment Q (Stone, IAEA, INDC(NDS)-0833, 2021). A site's number counts its element's sites in the structure's order.", "The gradients are those of the magnetic state, whose order, uneven filling of the orbitals or slight distortion can give a site a gradient or an asymmetry that the structure's symmetry forbids. Where it makes a site's atoms differ, the largest is given. An NQR line leaves out the hyperfine field of that order, which would split it.", "The remaining notes are on the crystal's structure and ground state.", "The gap in r²SCAN+U may be too narrow, but a U on Mo or W can also open a gap in a crystal that is really a metal.", "r²SCAN+U can choose the wrong magnetic order, or give one to a crystal that really has none."], "caution": "Some of these results are doubtful; see the notes after them.", "values": {"sites": {"K": {"Vzz_1e21_V_per_m2": -1.41, "asymmetry": 0.47, "Vzz_axis": "at 86° to its shortest bond (to O)", "isotope": "39K", "quadrupole_coupling_size_MHz": 2.05, "highest_NQR_line_MHz": 1.06}, "Mo": {"Vzz_1e21_V_per_m2": -1.45, "asymmetry": 1.0, "isotope": "95Mo", "quadrupole_coupling_size_MHz": 0.773, "highest_NQR_line_MHz": 0.205}, "P1": {"Vzz_1e21_V_per_m2": 4.96, "asymmetry": 0.13}, "P2": {"Vzz_1e21_V_per_m2": 5.33, "asymmetry": 0.12}, "O1": {"Vzz_1e21_V_per_m2": 9.25, "asymmetry": 0.33, "isotope": "17O", "quadrupole_coupling_size_MHz": 5.73, "highest_NQR_line_MHz": 1.68}, "O2": {"Vzz_1e21_V_per_m2": 8.93, "asymmetry": 0.45, "isotope": "17O", "quadrupole_coupling_size_MHz": 5.53, "highest_NQR_line_MHz": 1.6}, "O3": {"Vzz_1e21_V_per_m2": 10.4, "asymmetry": 0.23, "isotope": "17O", "quadrupole_coupling_size_MHz": 6.46, "highest_NQR_line_MHz": 1.92}, "O4": {"Vzz_1e21_V_per_m2": 10.2, "asymmetry": 0.11, "isotope": "17O", "quadrupole_coupling_size_MHz": 6.33, "highest_NQR_line_MHz": 1.89}, "O5": {"Vzz_1e21_V_per_m2": 12.7, "asymmetry": 0.54, "isotope": "17O", "quadrupole_coupling_size_MHz": 7.88, "highest_NQR_line_MHz": 2.25}, "O6": {"Vzz_1e21_V_per_m2": 9.26, "asymmetry": 0.3, "isotope": "17O", "quadrupole_coupling_size_MHz": 5.73, "highest_NQR_line_MHz": 1.69}, "O7": {"Vzz_1e21_V_per_m2": 9.41, "asymmetry": 0.39, "isotope": "17O", "quadrupole_coupling_size_MHz": 5.82, "highest_NQR_line_MHz": 1.7}}}, "structure": {"cell": {"a": 7.395, "b": 10.463, "c": 8.411, "beta": 107.02}, "sites": [["K", "4e", 0.1738, 0.1753, 0.0591], ["Mo", "4e", 0.2333, 0.5996, 0.2602], ["P", "4e", 0.1318, 0.6011, 0.8259], ["P", "4e", 0.445, 0.6404, 0.6961], ["O", "4e", 0.0102, 0.0017, 0.2171], ["O", "4e", 0.0728, 0.7317, 0.7462], ["O", "4e", 0.1295, 0.5972, 0.0028], ["O", "4e", 0.3203, 0.6059, 0.5245], ["O", "4e", 0.345, 0.5739, 0.8229], ["O", "4e", 0.3574, 0.0847, 0.761], ["O", "4e", 0.4603, 0.7172, 0.2378]], "relaxed_in": "r²SCAN+U (U = 2.7 eV on Mo)", "starting_structure": "a measured one from the Crystallography Open Database"}, "ground_state": {"method": "r²SCAN+U", "program": "dft", "energy_above_hull_meV_per_atom": 0, "magnetic_order": "antiferromagnetic"}, "notes_on_the_results": {"notes": ["Where the asymmetry is near 1, Vzz's sign and axis say little."]}, "run_times": {"this_property": ["r²SCAN+U single point with electric field gradients (88 atoms, 36 k-points, spin-polarised): 3.5 min on 16 vCPUs (AMD EPYC)."]}}